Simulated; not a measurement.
{"formula": "ZrGeTe4", "space_group": "Cmc2_1", "property": "the gap and the moments in a hybrid functional", "method": {"name": "a hybrid functional, starting from the crystal as relaxed in r²SCAN+rVV10", "program": "dft", "settings": {"hybrid": "r2SCAN0"}, "run_in": "r²SCAN0", "as_run": ["The DFT code calculated the crystal as relaxed in r²SCAN+rVV10, with no atom moved, in r²SCAN0, which has 25% exact exchange at every range, with the rest of exchange and correlation from r²SCAN."], "in_general": "Bands and any moments are made self-consistent in the hybrid from the ground state's magnetic order, with atoms held and without spin–orbit coupling. The less a crystal screens, the more exact exchange it needs. In our tests against 125 nonmagnetic solids' measured gaps, HSE06 was mostly nearer where PBE0 gave under 5 eV, which averaged 0.5 too wide. PBE0 was nearer above. Beyond 6.5 eV both fell short. The DFT code gives the levels and the moments, and our own scripts find the band edges among them.", "caveats": ["Spin–orbit coupling, which is left out, may narrow this gap. In our tests on 257 tellurides, pooled over methods from PBE and r²SCAN to hybrids and G₀W₀, it took 0.2 eV off the gap in the median, and up to 0.6."]}, "notes": ["The DFT code calculated the crystal as relaxed in r²SCAN+rVV10, with no atom moved, in r²SCAN0, which has 25% exact exchange at every range, with the rest of exchange and correlation from r²SCAN."], "structure": {"cell": {"a": 4.007, "b": 16.194, "c": 11.078}, "sites": [["Zr", "4a", 0, 0.1529, 0], ["Ge", "4a", 0, 0.2716, 0.1911], ["Te", "4a", 0, 0.1208, 0.7264], ["Te", "4a", 0, 0.2217, 0.4233], ["Te", "4a", 0, 0.3994, 0.6859], ["Te", "4a", 0, 0.4815, 0.4698]], "relaxed_in": "r²SCAN+rVV10", "starting_structure": "a measured one from the Crystallography Open Database"}, "values": {"band_gap_by_r²SCAN0_in_eV": 1.51}, "notes_on_the_results": {"notes": ["Band gap (r²SCAN0): 1.51 eV, indirect, from the zone-boundary point k = (0, 1, 0) to the zone-boundary point k = (0, 0, 0.5). The least direct gap is 1.61 eV, at the zone-boundary point k = (0, 1, 0). Spin–orbit coupling, which is left out, may narrow this gap. In our tests on 257 tellurides, pooled over methods from PBE and r²SCAN to hybrids and G₀W₀, it took 0.2 eV off the gap in the median, and up to 0.6. r²SCAN+rVV10's own gap is 0.46 eV, and its least direct gap is 0.55 eV. Here k is in the reciprocal axes of the conventional cell."]}, "run_times": {"this_calculation": ["r²SCAN0 single point (12 atoms, 81 k-points): 36 s on 32 vCPUs (AMD EPYC).", "r²SCAN0 single point with band energies (12 atoms, 81 k-points, bands at 5 k-points): 57 s on 32 vCPUs (AMD EPYC).", "Together these used 50 vCPU-minutes."]}}